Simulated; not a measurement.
{"formula": "Sc3Ni2IrAl3", "space_group": "P-62m", "property": "optical response and colour of a metal", "method": {"name": "r²SCAN", "program": "dft", "known_error": "In our tests on 21 metals, its reflectance near 633 nm missed the measured one by 4 percentage points in the median, but by 19 to 28 in copper, TiN and AuAl₂, and in an earlier test by 38 in VN."}, "notes": ["The spectrum is that of independent particles, without local fields or spin–orbit coupling. The free electrons' damping isn't calculated, but taken as 0.1 eV. The transitions between bands are smeared by 0.1 eV, and their lifetimes, which would smooth peaks and dips, are left out.", "A reflectance is a flat surface's at normal incidence, and the colour is that of its mirror reflection in daylight. They and ε are means over polarisations. The film is free-standing and has that mean ε, and the sunlight is AM1.5G. The sphere is far smaller than the wavelength, and a value for a range is a mean over photon energy. The dip is the lowest clear local minimum from 390 to 750 nm, and its place is only rough.", "The lowest plasmon is taken as the first energy at which ε₁ rises through zero with an ε₂ under 2, or under 5 if that zero is sharp. The strongest peak of energy loss can lie far higher. Over 8 eV ε₁ often grazes zero, so the plasmon can be many eV wide, and another zero could have counted. Its energy hasn't been tested against measurement."], "values": {"unscreened_plasma_energy_of_free_electrons_eV": 3.63, "least_unscreened_plasma_energy_over_polarisations_eV": 2.52, "polarisation_of_plasmon_and_onset": "along c", "lowest_plasmon_eV": 15.37, "interband_onset_eV": null, "reflectance_percent": {"450 nm": 48, "550 nm": 57, "633 nm": 52, "650 nm": 51}, "permittivity_at_633_nm": {"ε1": 1.4, "ε2": 19}, "dip_in_reflectance": {"wavelength_nm": 440, "reflectance_percent": 46}, "interband_ε2": {"0.5 eV": 89, "0.75 eV": 70, "1 eV": 29, "1.25 eV": 17, "1.5 eV": 21, "2 eV": 20, "3 eV": 13, "5 eV": 8.3}, "colour_CIELAB": {"L*": 79, "a*": -5, "b*": 6, "C*": 8}, "sunlight_absorbed_by_an_opaque_piece_percent": 40, "daylight_through_a_10_nm_film_percent": 24, "width_of_hyperbolic_range_eV": 0.0, "absorption_of_a_small_sphere_in_water_um2_per_um3": {"400 to 700 nm": 18, "700 to 1350 nm": 6.6}, "mean_interband_ε2_from_800_to_2500_nm": 41}, "structure": {"cell": {"a": 6.643, "c": 3.872}, "sites": [["Sc", "3f", 0.4162, 0, 0], ["Ni", "2d", "1/3", "2/3", 0.5], ["Ir", "1a", 0, 0, 0], ["Al", "3g", 0.7497, 0, 0.5]], "relaxed_in": "r²SCAN", "starting_structure": "a calculated one from the Open Quantum Materials Database"}, "ground_state": {"method": "r²SCAN", "program": "dft", "energy_above_hull_meV_per_atom": 77, "magnetic_order": "none"}, "notes_on_the_results": {"notes": ["The free electrons' plasma energy is 3.63 eV (2.5 across c and 5.2 along c). The plasmon is given for light polarised along c, where the crystal conducts best. That polarisation's ε₁ first rises through zero at 1.76 eV, but with an ε₂ of 14 that is too damped to count as a plasmon. The lowest zero that is sharp, or has little loss, is the plasmon at 15.37 eV.", "For light polarised along c, the ε₂ of the transitions between bands is already over 1 at 0.3 eV, the lowest energy that is looked at, so no onset is given. A clear window, in which it stays under 1 just above the plasmon, is looked for only where the plasmon lies under 5 eV.", "At 633 nm, by axis, ε is −0.97 + 20i across c and 6.1 + 18i along c. Depending on the polarisation, it reflects 54% across c and 47% along c, a contrast of 7 points.", "The absorption of a small sphere of it in water has no strong, clear peak between 0.5 and 5 eV, but rises to 58 μm² per μm³ by 5 eV. The sphere's plasmon needs ε₁ near −3.5 and a small ε₂.", "From 1.76 eV to 2.14 eV, ε₁ is negative for one polarisation and positive for another, and that is the widest of several such stretches. But to count as hyperbolic it has to be larger in size than ε₂ in both, and no such range is 0.05 eV wide. Within that stretch it comes nearest at 2.09 eV, where ε is −2.6 + 19i across c and 3.2 + 23i along c."]}, "run_times": {"this_property": ["r²SCAN single point with independent-particle optics (9 atoms, 539 k-points, 125 bands, k·p interpolation between the k-points): 78 s on 4 vCPUs (AMD EPYC)."]}}